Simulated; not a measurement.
{"formula": "TiCuGe", "space_group": "Pnma", "property": "phonon-limited electrical resistivity", "method": {"name": "Harmonic phonons and their coupling to the electrons by linear response in r²SCAN, without spin–orbit coupling, and then the Boltzmann equation, whose result our own script scales to the converged plasma energy", "program": "dft", "known_error": "In our tests it gave 0.35 to 1.6 times the measured resistivities of 37 compounds, and typically 0.85 times."}, "notes": ["The mesh of phonons stands for a supercell 11 Å wide. The electrons' smearing of 0.4 eV, with which the phonons were calculated, can hide a weak charge-density wave. For the sums over the Fermi surface, the phonons and their coupling were interpolated onto a much denser mesh.", "The resistivity that is given without an axis is the inverse of the conductivity's mean over directions, the mean free path is a mean too, and the plasma energy a root mean square.", "In our tests on 20 superconductors, λ in r²SCAN was typically 1.5 times the value inferred from experiment.", "The remaining notes are on the crystal's structure and ground state.", "A real form can lie above another if it is made at high pressure or temperature. DFT can also misrank two forms, as r²SCAN puts rutile above anatase, and hcp Co above bcc."], "caution": "Some of these results are doubtful; see the notes after them.", "values": {"resistivity_300K_microohm_cm": 57, "resistivity_by_axis_300K_microohm_cm": {"a": 40, "b": 80, "c": 67}, "resistivity_rise_300K_percent_per_K": 0.37, "resistivity_77K_microohm_cm": 7.9, "resistivity_of_8nm_wire_along_best_of_three_axes_300K_microohm_cm": 53, "current_weighted_mean_free_path_300K_nm": 3.7, "drude_lifetime_300K_fs": 13, "electronic_thermal_conductivity_by_wiedemann_franz_300K_W_per_m_K": 13, "plasma_energy_eV": 2.5, "plasma_energy_by_axis_eV": {"a": 3.0, "b": 2.1, "c": 2.3}, "root_mean_square_fermi_speed_1e6_m_per_s": 0.24, "states_of_both_spins_at_fermi_level_per_eV_per_atom": 0.59, "electron_phonon_coupling_lambda": 0.31, "transport_electron_phonon_coupling": 0.32, "phonon_energy_below_which_half_of_the_transport_coupling_lies_meV": 21, "phonon_energy_below_which_half_of_the_resistivity_at_77K_lies_meV": 14}, "structure": {"cell": {"a": 6.263, "b": 3.799, "c": 7.246}, "sites": [["Ti", "4c", 0.0212, 0.25, 0.1847], ["Cu", "4c", 0.1526, 0.25, 0.5672], ["Ge", "4c", 0.2632, 0.25, 0.8832]], "relaxed_in": "r²SCAN", "starting_structure": "a calculated one from the Materials Project"}, "ground_state": {"method": "r²SCAN", "program": "dft", "energy_above_hull_meV_per_atom": 22, "magnetic_order": "none"}, "notes_on_the_results": {"notes": ["In μΩ cm, the resistivity is 1207 times the transport coupling, λ_tr, over the square of the plasma energy in eV, times 0.94 for how fully 300 K excites the phonons, and times 1.00 for the rest: the current favours the states that scatter least, and the bands change within kT of the Fermi level. The rise with temperature and the value at 77 K are by Ziman's formula, which at 77 K lay 10 to 80% above the full Boltzmann equation in our tests.", "The wire is a square one along a, the best of three directions at right angles, whose walls scatter every electron diffusely. Wires in other directions may differ: in our two tests on cubic metals, they gave up to 7% more in NiAl, and about twice as much in ReO₃.", "The mean free path isn't scaled to the converged plasma energy, and its convergence with the mesh for the Fermi surface wasn't checked. With an eighth of the points on the mesh for the Fermi surface, the resistivity comes out within 1%, and the wire's differs by under 1%. The full mesh's density of states is within 3% of the converged one. The phonons' own mesh wasn't refined. At q = (0, 0, 0.5), q = (0, 0.5, 0), q = (0, 0.5, 0.5), q = (0.5, 0, 0.5), q = (0.5, 0.5, 0) and q = (0.5, 0.5, 0.5) in the reciprocal axes of the cell that is given, where a distortion would double the primitive cell, the phonons are merely interpolated, so an instability there could be missed.", "The remaining notes are on the crystal's structure and ground state.", "The crystal lies 22 meV per atom above another structure of this formula, one built by analogy with a form of HfCuGe, in space group I4/mmm."]}, "run_times": {"this_property": ["r²SCAN single point (12 atoms, 48 k-points): 9 s on 4 vCPUs (AMD EPYC).", "r²SCAN single point (12 atoms, 540 k-points): 10 s on 16 vCPUs (AMD EPYC).", "r²SCAN relaxation (12 atoms, 224 k-points, 2 steps): 8 s on 16 vCPUs (AMD EPYC).", "r²SCAN DFPT electron–phonon coupling with its ground state, Boltzmann resistivity and Eliashberg equations (12 atoms, 324 k-points, 12-point q-mesh, 6,144-point fine k- and q-mesh): 59 min on 60 vCPUs (Intel Xeon).", "Together these used 59 vCPU-hours."]}}